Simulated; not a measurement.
{"formula": "Ba2Si", "space_group": "Fm-3m", "property": "lattice thermal conductivity", "of": {"temperature_K": 300}, "method": {"name": "the phonons' Boltzmann equation with three-phonon, four-phonon and isotope scattering, and wave-like tunnelling between branches, on forces from r²SCAN", "program": "The DFT code, phono3py 4.13 and FourPhonon 1.3, with our own scripts for the force constants", "known_error": "In our test of r²SCAN near 300 K on 44 crystals that are bonded in three dimensions, it lay typically 13% above single crystals' measured values and 50% above polycrystals', and one in ten was off by a factor of 2."}, "notes": ["The conductivity is a mean over directions, for the perfect lattice as it is at 0 K, whether or not that survives to this temperature.", "The force constants were fitted to the forces in 70 randomly displaced supercells, without the long-range forces of Born charges, for which the crystal's gap in r²SCAN is too narrow.", "The strongest bonds set the cubic forces' share, which says little of a loosely held atom.", "The carriers' medians are weighted by the heat that each mode carries, and that of the free path needn't be the product of the other two. These medians follow whichever modes still carry the heat, so more scattering can raise them.", "Branches are counted from the lowest at each wavevector.", "The phonons' mesh has 4,913 wavevectors, and a listed mode's share of the heat is that of all its equivalent wavevectors together. The modes nearest Γ also stand for the longer waves that the mesh misses, so their shares, and those of the lowest frequencies, depend on the mesh.", "Tunnelling between branches is in the conductivity, and is left out of the shares of the heat and of the medians.", "Wavevectors q are in the reciprocal axes of the conventional cell."], "caution": "The crystal's structure or ground state is in some doubt; see the notes after the results.", "values": {"conductivity_W_per_m_K": 3.9, "isotopically_pure_conductivity_W_per_m_K": 4.0, "conductivity_in_100_nm_grains_W_per_m_K": 2.5, "frequency_below_which_heat_is_carried_in_100_nm_grains_cm-1": {"50%": 50, "90%": 74}, "percent_of_heat_by_the_lowest_three_branches_in_100_nm_grains": 80, "lattice_thermal_diffusivity_mm2_per_s": 4.1, "isochoric_heat_capacity_MJ_per_m3_K": 0.95, "heat_carriers": {"median_free_path_nm": 44, "median_speed_km_per_s": 1.9, "median_lifetime_ps": 22, "percent_of_heat_capacity_that_carries_half_the_heat": 2.4}, "frequency_below_which_heat_is_carried_cm-1": {"50%": 42, "90%": 68}, "percent_of_heat_by_frequency_cm-1": {"0 to 10": 6, "10 to 20": 16, "20 to 30": 14, "30 to 40": 12, "40 to 50": 13, "50 to 60": 20, "60 to 70": 9, "70 to 80": 4, "over 80": 5}, "percent_of_heat_by_branch": {"1": 16, "2": 34, "3": 36, "4": 7, "5": 2, "6": 2, "7 to 9": 3}, "modes_that_carry_the_most_heat": [{"branch": 2, "at": "q = (2/17, 2/17, 0)", "equivalent_wavevectors": 12, "frequency_cm-1": 16, "speed_km_per_s": 2.2, "lifetime_ps": 260, "percent_of_heat": 3.7}, {"branch": 3, "at": "q = (2/17, 0, 0)", "equivalent_wavevectors": 6, "frequency_cm-1": 17, "speed_km_per_s": 3.5, "lifetime_ps": 170, "percent_of_heat": 3.6}, {"branch": 2, "at": "q = (3/17, 3/17, 1/17)", "equivalent_wavevectors": 24, "frequency_cm-1": 24, "speed_km_per_s": 2.1, "lifetime_ps": 120, "percent_of_heat": 2.6}, {"branch": 2, "at": "q = (1/17, 1/17, 1/17)", "equivalent_wavevectors": 8, "frequency_cm-1": 9, "speed_km_per_s": 2.0, "lifetime_ps": 240, "percent_of_heat": 2.5}, {"branch": 1, "at": "q = (1/17, 1/17, 1/17)", "equivalent_wavevectors": 8, "frequency_cm-1": 9, "speed_km_per_s": 2.0, "lifetime_ps": 240, "percent_of_heat": 2.5}, {"branch": 3, "at": "q = (1/17, 1/17, 1/17)", "equivalent_wavevectors": 8, "frequency_cm-1": 12, "speed_km_per_s": 2.9, "lifetime_ps": 110, "percent_of_heat": 2.4}, {"branch": 3, "at": "q = (3/17, 1/17, 1/17)", "equivalent_wavevectors": 24, "frequency_cm-1": 27, "speed_km_per_s": 3.3, "lifetime_ps": 35, "percent_of_heat": 2.1}, {"branch": 3, "at": "q = (7/17, 3/17, 1/17)", "equivalent_wavevectors": 48, "frequency_cm-1": 58, "speed_km_per_s": 2.8, "lifetime_ps": 23, "percent_of_heat": 1.6}], "heat_capacity_weighted_anharmonic_linewidth_percent_of_frequency": 3.7, "cubic_forces_at_classical_thermal_displacements_percent_of_harmonic": 25, "four_phonon_percent_of_heat_carrying_phonons_scattering": 14, "tunnelling_percent_of_conductivity": 3}, "structure": {"cell": {"a": 7.991}, "sites": [["Ba", "8c", 0.25, 0.25, 0.25], ["Si", "4a", 0, 0, 0]], "relaxed_in": "r²SCAN", "starting_structure": "a calculated one from the Open Quantum Materials Database"}, "ground_state": {"method": "r²SCAN", "program": "dft", "energy_above_hull_meV_per_atom": 32, "magnetic_order": "none"}, "notes_on_the_results": {"notes": ["The conductivity would be 18% higher without four-phonon scattering, and 3% lower in the relaxation-time approximation.", "Our own correction for the longest sound waves, which phono3py's mesh samples poorly, gives 7% of the conductivity.", "The grains' walls are taken to scatter every phonon. The conductivity in grains includes 0.08 W/(m K) of tunnelling, which was calculated again with the walls' scattering added to the modes' widths.", "By the fitted force constants, the lowest optical mode at Γ is 76 cm⁻¹, with 100% of its kinetic energy on Ba; and the lowest mode of the waves that double the cell, at X, is 31 cm⁻¹, moving the atoms mostly along the wavevector, with 100% of its kinetic energy on Ba. Under 40 cm⁻¹ the fit can be off by tens of cm⁻¹, and can hide a weak instability. A mode can be low because its atoms are heavy, so these shares needn't show which atom is held most loosely.", "A separate calculation of its harmonic spectrum, by frozen waves, found no imaginary mode at its own wavevectors.", "The remaining notes are on the crystal's structure and ground state.", "The crystal lies 32 meV per atom above another structure of this formula, one from the Materials Project in space group Pnma.", "In r²SCAN, a gap as narrow as this crystal's is often half the real one, or less."]}, "run_times": {"this_property": ["Drawing of randomly displaced supercells: 1 s on 4 vCPUs (AMD EPYC).", "r²SCAN single point, 74 runs: from 5 s (18 atoms, 3×3×3 k-mesh) to 98 s (30 atoms, 40 k-points) on 16 vCPUs, summing to 29 min.", "phono3py and FourPhonon, phonon Boltzmann transport with three-phonon scattering and randomly sampled four-phonon processes, after a fit of force constants to given forces (3 atoms, 4,913 three-phonon q-points): 89 s on 16 vCPUs (AMD EPYC).", "Together these used 8.1 vCPU-hours."]}}